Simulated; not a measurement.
{"formula": "SiAsS", "space_group": "P-1", "property": "one free layer's structure and bands, and the energy to peel it off the crystal", "method": {"name": "r²SCAN+rVV10, with HSE06 for the gap that is marked so", "program": "dft", "known_error": "In our tests its exfoliation energies lay within the wide scatter of measurements for three crystals and 35% under the one measurement for a fourth, the gaps of 11 monolayers were on average a fifth narrower than tunnelling spectra give on a substrate (which itself narrows them), and the ionisation energies of three dichalcogenides were within 0.15 eV of the usual values on a substrate, so that with the narrow gaps their affinities came out 0.4 to 0.6 eV too large, while wide-gap BN's ionisation energy was 1.5 eV too small. Those tests were all without HSE06."}, "notes": ["X lies along the layer's a, and Y along its b.", "Here k is in the reciprocal vectors of the layer's cell.", "The layer's values leave out spin–orbit coupling.", "The layer was relaxed with about 14 Å of vacuum between its images, keeping its symmetry, and wasn't tested for distortions or unstable vibrations. Its cell is converged to about 0.3% by its stress, with any steps made between relaxations in fixed cells.", "The space group and the ground state are the bulk crystal's, as are the sizes of the errors in the later notes, though their warnings about the method hold for the layer too.", "The remaining notes are on the crystal's structure and ground state.", "The gap in r²SCAN+rVV10 is typically 20 to 30% too narrow, by our tests."], "caution": "Some of these results are doubtful; see the notes after them.", "values": {"exfoliation_energy_meV_per_Å2": 15.5, "exfoliation_energy_meV_per_atom": 66, "layer_band_gap_eV": 2.08, "layer_gap_is_direct": false, "layer_least_direct_gap_eV": 2.53, "layer_valence_top_at": "a point near k = (0.5, 0.25)", "layer_conduction_bottom_at": "a point 0.3 of the way from Γ to X", "layer_band_gap_hse06_eV": 2.54, "layer_ionisation_energy_eV": 5.81, "layer_electron_affinity_eV": 3.74, "layer_magnetic_order": "none", "layer_thickness_between_outermost_nuclei_Å": 2.78, "layer_strain_when_freed_percent": {"least": -1.0, "greatest": 0.2}, "layer_spacing_in_the_crystal_Å": 5.43, "shortest_contact_between_layers_Å": 3.58}, "structure": {"free_layer": {"layer_group_in_its_standard_setting": "p2/m11", "cell": {"a": 4.354, "b": 5.861, "gamma": 90.0}, "columns": ["element", "x", "y", "height_Å"], "atoms": [["Si", 0.0, 0.2619, 0.0], ["Si", 0.0, 0.7381, 0.0], ["As", 0.6527, 0.0, -1.041], ["As", 0.3473, 0.0, 1.041], ["S", 0.1999, 0.5, -1.388], ["S", 0.8001, 0.5, 1.388]], "relaxed_in": "r²SCAN+rVV10"}, "bulk_crystal": {"cell": {"a": 4.395, "b": 5.847, "c": 6.075, "alpha": 66.33, "beta": 78.28, "gamma": 89.91}, "sites": [["Si", "2i", 0.0006, 0.2602, 0.4987], ["As", "2i", 0.4016, 0.0789, 0.3075], ["S", "2i", 0.1311, 0.3933, 0.7529]], "relaxed_in": "r²SCAN+rVV10", "starting_structure": "a calculated one from the Alexandria database"}}, "ground_state": {"method": "r²SCAN+rVV10", "program": "dft", "energy_above_hull_meV_per_atom": 67, "magnetic_order": "none"}, "notes_on_the_results": {"notes": ["Where the edges lie is less sure than the gap, since other valleys may come close.", "In HSE06, by the DFT code, at the same positions and without spin–orbit coupling, the layer's gap is 2.54 eV, indirect by 0.49 eV. The crystal's gap in HSE06 is 1.94 eV.", "The shortest contact between the crystal's layers is As–S, which may be partly a chemical bond, unlike those in the van der Waals crystals of our tests."]}, "run_times": {"this_property": ["r²SCAN+rVV10 single point, 10 runs (6 atoms): from 8 s (120 k-points) to 9 s (24 k-points, cell with vacuum) on 4 vCPUs, summing to 86 s.", "r²SCAN+rVV10 relaxation in a fixed cell, 4 runs (6 atoms, 24 k-points, cell with vacuum): from 12 s (5 steps) to 16 s (6 steps) on 4 vCPUs, summing to 56 s.", "r²SCAN+rVV10 single point with band energies, 2 runs (6 atoms, 24 k-points, cell with vacuum): 8 s (bands at 65 k-points) and 9 s (bands at 71 k-points) on 16 vCPUs (AMD EPYC).", "r²SCAN+rVV10 single point with band energies (6 atoms, 24 k-points, bands at 24 k-points, cell with vacuum): 13 s on 4 vCPUs (Intel Xeon).", "HSE06 single point with band energies, 2 runs (6 atoms): 12 s (112 k-points, bands at 5 k-points) and 17 s (24 k-points, bands at 7 k-points, cell with vacuum) on 16 vCPUs (AMD EPYC).", "Together these used 23 vCPU-minutes."]}}